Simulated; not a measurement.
{"formula": "CdGeAs2", "space_group": "I-42d", "property": "orbital make-up of the electronic states", "method": {"name": "r²SCAN+rVV10, with Löwdin's projections of the states", "program": "our DFT code", "known_error": "In our tests on 61 crystals, our DFT code and VASP agreed within 0.05 eV on a centre and 1 point on a share nine times in ten, but another choice of orbitals often changes a share by 10 to 60% of itself, and typically moves a centre by 0.1 eV, or by 0.3 for an early metal's d and 0.7 for a metal's p."}, "notes": ["Our DFT code projects the states on free atoms' orbitals, made orthogonal by Löwdin's method, and our own script averages over energy, so counts and shares are approximate.", "A shell's centre is the mean energy of the middle 80% of its filled states, over all its element's atoms, and its marks are the means around their 10% and 90% points. Its count includes its share of the bonds, so a formally empty shell has one too.", "In our tests against measurement (in arXiv:1505.05245 and arXiv:2007.11150), r²SCAN put the d states of Zn and Cd 1.6 to 3.2 eV too high.", "Energies are from the valence-band top, and states are counted down to −17 eV. A shell may have gaps between its marks, so its centre is a mean and needn't be a level. Weight in a distant band can pull a mark far out, and the centre too.", "The shares of the highest filled and the lowest empty state are means over any states that are degenerate with them. Those within 0.3 eV can differ, since a flatter band nearby can outweigh that state.", "The rest of the states lies in shells that aren't named, such as most elements' outer s, or in no orbital, as between the atoms. Most metals' empty p shells aren't projected on, so their neighbours' counts and shares take in part of that weight."], "caution": "Some of these results are doubtful; see the notes after them.", "values": {"filled_shells": {"Cd 4d": {"electrons_per_atom": 10.0, "centre_eV": -8.68, "lower_mark_eV": -9.0, "upper_mark_eV": -8.2}, "Ge 4s": {"electrons_per_atom": 1.3, "centre_eV": -9.65, "lower_mark_eV": -13.0, "upper_mark_eV": -5.9}, "Ge 4p": {"electrons_per_atom": 2.4, "centre_eV": null, "lower_mark_eV": null, "upper_mark_eV": -2.0}, "As 4s": {"electrons_per_atom": 1.7, "centre_eV": -10.96, "lower_mark_eV": -12.9, "upper_mark_eV": -5.3}, "As 4p": {"electrons_per_atom": 3.9, "centre_eV": -2.86, "lower_mark_eV": -6.9, "upper_mark_eV": -0.8}}, "shares_within_0.3_eV_of_the_valence_band_top_percent": {"As 4p": 88, "Ge 4p": 4, "Cd 4d": 3, "As 4s": 1, "the rest": 4}, "shares_within_0.3_eV_of_the_conduction_band_bottom_percent": {"As 4s": 28, "As 4p": 23, "Ge 4s": 21, "Ge 4p": 1, "the rest": 27}, "shares_of_the_highest_filled_state_percent": {"As 4p": 91, "Cd 4d": 3, "Ge 4p": 2, "the rest": 4}, "shares_of_the_lowest_empty_state_percent": {"As 4s": 33, "Ge 4s": 24, "As 4p": 12, "the rest": 30}}, "structure": {"cell": {"a": 5.956, "c": 11.243}, "sites": [["Cd", "4a", 0, 0, 0], ["Ge", "4b", 0, 0, 0.5], ["As", "8d", 0.2784, 0.25, 0.125]], "relaxed_in": "r²SCAN+rVV10", "starting_structure": "a calculated one from the Materials Project"}, "ground_state": {"method": "r²SCAN+rVV10", "program": "our DFT code", "energy_above_hull_meV_per_atom": 0, "magnetic_order": "none"}, "notes_on_the_results": {"notes": ["Part of Ge 4p lies far down, among the s bands, which pull its lower mark down to −11.5 eV, and can pull its centre too, which comes out at −4.97 eV, so neither is given as a value.", "At the conduction-band bottom the band is so light that few k-points lie near it, so the shares within 0.3 eV of it may be off by 10 points.", "The remaining notes are on the crystal's structure and ground state.", "In r²SCAN+rVV10, a gap as narrow as this crystal's is often half the real one, or less."]}, "run_times": {"this_property": ["Our DFT code, r²SCAN+rVV10 single point with density of states (8 atoms, 6×6×6 k-mesh, 11×11×11 k-mesh for the density of states): 26 s on 16 vCPUs (AMD EPYC)."]}}